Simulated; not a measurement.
{"formula": "Ca3In2Si3O12", "space_group": "Ia-3d", "property": "point defect", "of": {"defect": "Si vacancy"}, "method": {"name": "HSE06 supercell at one k-point, with the atoms held where r²SCAN left them after a search in PBEsol, and corrected for its size", "program": "VASP 6.6.1, with our DFT code for the band gap and the permittivities, and pydefect 0.10.1 for the correction", "known_error": "This sort of defect wasn't checked systematically, but donors' levels deeper than 0.1 eV were 0.3 eV from measured ones on average, and anion vacancies' 0.5 eV; it binds localised holes less deeply than our study in r²SCAN, by up to 2 eV in the widest gaps."}, "notes": ["The remaining notes are on the crystal's structure and ground state.", "The gap in r²SCAN is typically 20 to 30% too narrow, by our tests."], "caution": "Some of these results are doubtful; see the notes after them.", "structure": {"cell": {"a": 12.331}, "sites": [["Ca", "24c", 0.125, 0, 0.25], ["In", "16a", 0, 0, 0], ["Si", "24d", 0.375, 0, 0.25], ["O", "96h", 0.0404, 0.0528, 0.6611]], "relaxed_in": "r²SCAN", "starting_structure": "a calculated one from the Materials Project"}, "values": {"stable_charges": null, "transition_levels": null}, "ground_state": {"method": "r²SCAN", "program": "our DFT code", "energy_above_hull_meV_per_atom": 0, "magnetic_order": "none"}, "notes_on_the_results": {"notes": ["Charges from +4 to −4 were calculated, in a supercell of 80 atoms whose images lie 10.7 Å apart. There, at one mean-value k-point, away from Γ, VASP relaxed 60 defect structures with PBEsol, and then, with r²SCAN, the best at each charge that the defect held. A relaxation stops, often at its first step in the second functional, once it is predicted to gain under 4 meV more in the first or 8 meV in the second, and that gain is counted. One that runs out of steps may have up to 50 meV left. The size correction (after Kumagai and Oba) uses a static permittivity of 9.6.", "VASP then ran HSE06 on ten of the defect's structures and on the perfect cell, with the atoms held. Those are the states that were stable in r²SCAN or might become so, and the hybrid hasn't tested any other charge. The valence-band top is the perfect cell's highest level, moved by r²SCAN's step from its k-point to the true top, and the gap of 5.7 eV is HSE06's by our DFT code.", "Its levels in HSE06 aren't settled, since not every run finished soundly.", "Counting from the valence-band top, the study from r²SCAN's energies, in the same gap, has (+3/+2) at 0.53 eV; (+2/+1) at 1.69 eV; (+1/0) at 2.31 eV; (0/−3) unsettled at 2.97 eV; (−3/−4) at 4.05 eV. That study's energy at a charge of −3 isn't plain r²SCAN's, whose self-interaction tends to spread a carrier. The trapped hole's energy is taken from its orbital, as calculated in the same structure without that carrier.", "These further numbers aren't settled. By HSE06's own states, at +4, +3, +2, +1, 0, −1, −2, −3 and −4, (+3/+2) lies 0.07 eV above the valence-band top, (+2/+1) lies 2.00 eV above the valence-band top, (+1/0) lies 2.20 eV above the valence-band top, (0/−3) lies 2.44 eV below the conduction-band bottom and (−3/−4) lies 2.11 eV below the conduction-band bottom."]}, "run_times": {"this_property": ["Our DFT code, r²SCAN single point (80 atoms, 3×3×3 k-mesh): 11 s on 16 vCPUs (AMD EPYC).", "Our DFT code, HSE06 single point (80 atoms, 2×2×2 k-mesh): 2.9 min on 32 vCPUs (AMD EPYC).", "Our DFT code, r²SCAN single point with band energies (80 atoms, 3×3×3 k-mesh, bands at 4 k-points): 12 s on 16 vCPUs (AMD EPYC).", "Our DFT code, r²SCAN DFPT Γ-point phonons, permittivity and Born charges with their ground state (80 atoms, 3×3×3 k-mesh, further k-points of its own for the field's response): 5.4 min on 16 vCPUs (AMD EPYC).", "pydefect, finite-size charge corrections, 75 runs: 2 to 5 s each on 4 vCPUs, summing to 3.0 min.", "Its runs, timed or not, include those on the perfect crystal, and the semilocal search for the defect's structures."]}}